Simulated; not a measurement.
{"formula": "CsInTe2", "space_group": "C2/c", "property": "relaxed structure and ground state", "method": {"name": "PBE+D3", "program": "dft", "in_general": "The crystal is relaxed with density functional theory in a plane-wave PAW code, using PBE+D3, with spin. That is PBE, a GGA functional, with the D3(BJ) correction for dispersion forces. DFT starts from a learned potential's guess (PET-MAD or PET-OMat) where that lies near the starting structure, and from the starting structure too where the guess goes far. A few collinear magnetic orders are tried wherever a moment survives, and the relaxation keeps the starting symmetry unless such an order lowers it. All this is at 0 K, for perfectly ordered crystals, without zero-point energy, spin–orbit coupling or a Hubbard U.", "caveats": ["Spin–orbit coupling, which is left out, may narrow this gap. In our tests on 257 tellurides, pooled over methods from PBE and r²SCAN to hybrids and G₀W₀, it took 0.2 eV off the gap in the median, and up to 0.6."]}, "structure": {"cell": {"a": 12.386, "b": 12.385, "c": 17.905, "beta": 96.98}, "sites": [["Cs", "8f", 0.0253, 0.1688, 0.3985], ["Cs", "8f", 0.2227, 0.4232, 0.1131], ["In", "8f", 0.11, 0.2062, 0.6642], ["In", "8f", 0.1398, 0.4558, 0.8349], ["Te", "4e", 0, 0.3998, 0.25], ["Te", "4e", 0, 0.9369, 0.25], ["Te", "8f", 0.024, 0.3403, 0.9338], ["Te", "8f", 0.2229, 0.0853, 0.5651], ["Te", "8f", 0.231, 0.1709, 0.2485]], "relaxed_in": "PBE+D3", "starting_structure": "a measured one from the Crystallography Open Database", "before_relaxation": {"space_group": "C2/c", "cell": {"a": 12.355, "b": 12.362, "c": 18.105, "beta": 99.89}, "sites": [["Cs", "8f", 0.0361, 0.1874, 0.3966], ["Cs", "8f", 0.2154, 0.4372, 0.1108], ["In", "8f", 0.1031, 0.1877, 0.6654], ["In", "8f", 0.1458, 0.4369, 0.8336], ["Te", "4e", 0, 0.4222, 0.25], ["Te", "4e", 0, 0.9527, 0.25], ["Te", "8f", 0.0461, 0.3127, 0.9304], ["Te", "8f", 0.2049, 0.0614, 0.5698], ["Te", "8f", 0.235, 0.1878, 0.2507]]}}, "values": {"volume_Å3_per_atom": 42.6, "density_g_per_cm3": 4.9, "formation_energy_eV_per_atom": -0.697, "band_gap_eV": 1.47, "least_direct_gap_eV": 1.47, "magnetic_order": "none"}, "measured": ["Measured at an unlisted temperature: a = 12.355 Å, b = 12.362 Å, c = 18.105 Å and β = 99.89° (Lin et al., Inorganic Chemistry, 2013; COD 4336326). The relaxed volume is 0.1% larger. In the measured cell, the relaxed fractional coordinates put the farthest atom 0.45 Å from its measured place."], "notes_on_the_results": {"notes": ["Relaxed CsInTe₂: space group C2/c, 32 atoms in the primitive cell, 42.60 Å³ per atom, 4.90 g/cm³", "Neighbours: Cs1 has 8 Te at 3.77 to 4.50 Å and 2 Cs at 4.38 and 4.39 Å. Cs2 has 8 Te at 3.90 to 4.67 Å, 2 Cs at 4.38 and 4.39 Å and 2 In at 4.48 and 4.56 Å. In1 and In2 have 4 Te at 2.80 to 2.82 Å [InTe₄ tetrahedron, angles 102 to 115°]. Te1, Te2 and Te5 have 2 In at 2.80 to 2.81 Å (101 to 102° apart) and 4 Cs at 3.87 to 3.97 Å. Te3 and Te4 have 2 In at 2.80 to 2.82 Å (102° apart) and 4 Cs at 3.77 to 4.67 Å.", "DFT ends in this structure from a learned potential's guess, which lay near the starting structure.", "Formation energy: −0.697 eV per atom, from bcc Cs (space group Im-3m), fcc In (space group Fm-3m, not its usual form) and trigonal Te (space group P3_121).", "Magnetism: no moments survive from a start with parallel spins.", "Band gap (PBE+D3): 1.47 eV, direct, at Γ. Spin–orbit coupling, which is left out, may narrow this gap. In our tests on 257 tellurides, pooled over methods from PBE and r²SCAN to hybrids and G₀W₀, it took 0.2 eV off the gap in the median, and up to 0.6."]}, "run_times": {"this_calculation": ["The learned potential PET-MAD, first guess at the structure, which DFT may not use (32 atoms): 13 s on 4 vCPUs (AMD EPYC).", "PBE+D3 single point (32 atoms, 9 k-points, spin-polarised): 21 s on 16 vCPUs (Intel Xeon).", "PBE+D3 relaxation, 2 runs (32 atoms): 49 s (30 k-points, 5 steps) and 2.7 min (9 k-points, 20 steps) on 16 vCPUs (Intel Xeon).", "PBE+D3 single point with band energies, 2 runs (32 atoms, 9 k-points): 20 s (bands at 21 k-points) and 47 s (bands at 46 k-points) on 16 vCPUs.", "s-dftd3, D3 dispersion energies at several volumes (32 atoms): 1 s on 4 vCPUs (Intel Xeon).", "Together these used 81 vCPU-minutes."]}}